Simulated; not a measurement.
{"series": "Ions by the loss of NH2 from GeMe(NH2)ₙ, in the gas", "what_changes": "the number of NH2 ligands, n", "about": "These values are gathered from the members' own records, and the series may have further members that aren't given here. A pair of members is compared in the methods that have both. The methods disagree on it if two put it in opposite orders, each by more than any stated margin, and it's otherwise too close to tell if one is within that margin. Signs are counted likewise. A percentage is null where the mean size is within the margin. Agreement between methods doesn't show that they're right.", "quantities": [{"quantity": "the threshold at 0 K of dissociative attachment, with the electron on what is lost, in eV", "methods_and_checks": ["A threshold is the least energy that an electron has to bring for the parts at rest, with no barrier or resonance calculated, and a negative one means that the step gives out energy. Single points in PySCF, in a triple-zeta basis with diffuse functions (quadruple zeta for CCSD(T)), on ωB97X-D3(BJ) structures, with a shared spin–orbit shift and, unless the value is vertical, zero-point energy. A member may never have been made. Each ion has the lowest form that any start reached. Other isomers weren't searched for, and may lie lower. Thresholds of attachment aren't checked against measurements."], "members": [{"member": "e⁻ + GeMe(NH2) → GeMe + NH2⁻", "ωB97M-V": 3.09, "PBE0-D3(BJ)": 3.15, "r²SCAN-D4": 3.12, "B2GP-PLYP-D3(BJ)": 3.13, "CCSD(T)": 3.08}, {"member": "e⁻ + GeMe(NH2)2 → GeMe(NH2) + NH2⁻", "ωB97M-V": 1.16, "PBE0-D3(BJ)": 1.38, "r²SCAN-D4": 1.39, "B2GP-PLYP-D3(BJ)": 1.24, "CCSD(T)": 1.15}, {"member": "e⁻ + GeMe(NH2)3 → GeMe(NH2)2 + NH2⁻", "ωB97M-V": 3.08, "PBE0-D3(BJ)": 3.06, "r²SCAN-D4": 2.93, "B2GP-PLYP-D3(BJ)": 3.1, "CCSD(T)": 3.11}], "agreement": {"margin": 0.05, "all methods": {"on_each_member's_sign": {"agree": 3, "disagree": 0}, "on_each_pair's_order": {"agree": 2, "disagree": 0, "too_close_to_tell": 1}}, "PBE0-D3(BJ) against ωB97M-V": {"on_each_member's_sign": {"agree": 3, "disagree": 0}, "on_each_pair's_order": {"agree": 2, "disagree": 0, "too_close_to_tell": 1}, "mean_difference": 0.0867, "mean_absolute_difference_as_percent_of_the_mean_size": 4.1, "mean_absolute_difference_in_changes_between_members_as_percent_of_their_mean_size": 12.4}, "r²SCAN-D4 against ωB97M-V": {"on_each_member's_sign": {"agree": 3, "disagree": 0}, "on_each_pair's_order": {"agree": 2, "disagree": 0, "too_close_to_tell": 1}, "mean_difference": 0.0367, "mean_absolute_difference_as_percent_of_the_mean_size": 5.6, "mean_absolute_difference_in_changes_between_members_as_percent_of_their_mean_size": 19.7}, "B2GP-PLYP-D3(BJ) against ωB97M-V": {"on_each_member's_sign": {"agree": 3, "disagree": 0}, "on_each_pair's_order": {"agree": 2, "disagree": 0, "too_close_to_tell": 1}, "mean_difference": 0.0467, "mean_absolute_difference_as_percent_of_the_mean_size": 1.9, "mean_absolute_difference_in_changes_between_members_as_percent_of_their_mean_size": 3.1}, "CCSD(T) against ωB97M-V": {"on_each_member's_sign": {"agree": 3, "disagree": 0}, "on_each_pair's_order": {"agree": 2, "disagree": 0, "too_close_to_tell": 1}, "mean_difference": 0.00333, "mean_absolute_difference_as_percent_of_the_mean_size": 0.7, "mean_absolute_difference_in_changes_between_members_as_percent_of_their_mean_size": 2.1}}}, {"quantity": "the threshold at 0 K of dissociative ionisation, in eV", "methods_and_checks": ["A threshold is the least energy that an electron has to bring for the parts at rest, with no barrier or resonance calculated, and a negative one means that the step gives out energy. Single points in PySCF, in a triple-zeta basis with diffuse functions (quadruple zeta for CCSD(T)), on ωB97X-D3(BJ) structures, with a shared spin–orbit shift and, unless the value is vertical, zero-point energy. A member may never have been made. Each ion has the lowest form that any start reached. Other isomers weren't searched for, and may lie lower. The check that follows covers only the members that are marked as within it. On 16 measured thresholds of dissociative ionisation (of halomethanes, three hydrides and three carbonyls), ωB97M-V is off by a mean of 0.25 eV (2.1%), which passes the limit of 3% that was set beforehand, as do its trends."], "members": [{"member": "e⁻ + GeMe(NH2) → GeMe⁺ + NH2 + 2 e⁻", "ωB97M-V": 10.66, "PBE0-D3(BJ)": 10.7, "r²SCAN-D4": 10.77, "B2GP-PLYP-D3(BJ)": 10.73, "CCSD(T)": 10.81}, {"member": "e⁻ + GeMe(NH2)2 → GeMe(NH2)⁺ + NH2 + 2 e⁻", "ωB97M-V": 9.99, "PBE0-D3(BJ)": 9.98, "r²SCAN-D4": 9.96, "B2GP-PLYP-D3(BJ)": 10.0, "CCSD(T)": 10.1}, {"member": "e⁻ + GeMe(NH2)3 → GeMe(NH2)2⁺ + NH2 + 2 e⁻", "ωB97M-V": 9.6, "PBE0-D3(BJ)": 9.5, "r²SCAN-D4": 9.46, "B2GP-PLYP-D3(BJ)": 9.58, "CCSD(T)": 9.7}], "agreement": {"margin": 0.05, "all methods": {"on_each_member's_sign": {"agree": 3, "disagree": 0}, "on_each_pair's_order": {"agree": 3, "disagree": 0}}, "PBE0-D3(BJ) against ωB97M-V": {"on_each_member's_sign": {"agree": 3, "disagree": 0}, "on_each_pair's_order": {"agree": 3, "disagree": 0}, "mean_difference": -0.0233, "mean_absolute_difference_as_percent_of_the_mean_size": 0.5, "mean_absolute_difference_in_changes_between_members_as_percent_of_their_mean_size": 13.2}, "r²SCAN-D4 against ωB97M-V": {"on_each_member's_sign": {"agree": 3, "disagree": 0}, "on_each_pair's_order": {"agree": 3, "disagree": 0}, "mean_difference": -0.02, "mean_absolute_difference_as_percent_of_the_mean_size": 0.9, "mean_absolute_difference_in_changes_between_members_as_percent_of_their_mean_size": 23.6}, "B2GP-PLYP-D3(BJ) against ωB97M-V": {"on_each_member's_sign": {"agree": 3, "disagree": 0}, "on_each_pair's_order": {"agree": 3, "disagree": 0}, "mean_difference": 0.02, "mean_absolute_difference_as_percent_of_the_mean_size": 0.3, "mean_absolute_difference_in_changes_between_members_as_percent_of_their_mean_size": 8.5}, "CCSD(T) against ωB97M-V": {"on_each_member's_sign": {"agree": 3, "disagree": 0}, "on_each_pair's_order": {"agree": 3, "disagree": 0}, "mean_difference": 0.12, "mean_absolute_difference_as_percent_of_the_mean_size": 1.2, "mean_absolute_difference_in_changes_between_members_as_percent_of_their_mean_size": 4.7}}}, {"quantity": "the threshold at 0 K of dissociative attachment, with the electron on what remains, in eV", "methods_and_checks": ["A threshold is the least energy that an electron has to bring for the parts at rest, with no barrier or resonance calculated, and a negative one means that the step gives out energy. Single points in PySCF, in a triple-zeta basis with diffuse functions (quadruple zeta for CCSD(T)), on ωB97X-D3(BJ) structures, with a shared spin–orbit shift and, unless the value is vertical, zero-point energy. A member may never have been made. Each ion has the lowest form that any start reached. Other isomers weren't searched for, and may lie lower. Thresholds of attachment aren't checked against measurements."], "members": [{"member": "e⁻ + GeMe(NH2) → GeMe⁻ + NH2", "ωB97M-V": 3.05, "PBE0-D3(BJ)": 2.84, "r²SCAN-D4": 2.69, "B2GP-PLYP-D3(BJ)": 3.03, "CCSD(T)": 2.97}, {"member": "e⁻ + GeMe(NH2)2 → GeMe(NH2)⁻ + NH2", "ωB97M-V": 1.92, "PBE0-D3(BJ)": 1.91, "r²SCAN-D4": 1.82, "B2GP-PLYP-D3(BJ)": 1.96, "CCSD(T)": 1.9}, {"member": "e⁻ + GeMe(NH2)3 → GeMe(NH2)2⁻ + NH2", "ωB97M-V": 2.35, "PBE0-D3(BJ)": 2.36, "r²SCAN-D4": 2.22, "B2GP-PLYP-D3(BJ)": 2.41, "CCSD(T)": 2.41}], "agreement": {"margin": 0.05, "all methods": {"on_each_member's_sign": {"agree": 3, "disagree": 0}, "on_each_pair's_order": {"agree": 3, "disagree": 0}}, "PBE0-D3(BJ) against ωB97M-V": {"on_each_member's_sign": {"agree": 3, "disagree": 0}, "on_each_pair's_order": {"agree": 3, "disagree": 0}, "mean_difference": -0.07, "mean_absolute_difference_as_percent_of_the_mean_size": 3.1, "mean_absolute_difference_in_changes_between_members_as_percent_of_their_mean_size": 19.5}, "r²SCAN-D4 against ωB97M-V": {"on_each_member's_sign": {"agree": 3, "disagree": 0}, "on_each_pair's_order": {"agree": 3, "disagree": 0}, "mean_difference": -0.197, "mean_absolute_difference_as_percent_of_the_mean_size": 8.1, "mean_absolute_difference_in_changes_between_members_as_percent_of_their_mean_size": 23.0}, "B2GP-PLYP-D3(BJ) against ωB97M-V": {"on_each_member's_sign": {"agree": 3, "disagree": 0}, "on_each_pair's_order": {"agree": 3, "disagree": 0}, "mean_difference": 0.0267, "mean_absolute_difference_as_percent_of_the_mean_size": 1.6, "mean_absolute_difference_in_changes_between_members_as_percent_of_their_mean_size": 7.1}, "CCSD(T) against ωB97M-V": {"on_each_member's_sign": {"agree": 3, "disagree": 0}, "on_each_pair's_order": {"agree": 3, "disagree": 0}, "mean_difference": -0.0133, "mean_absolute_difference_as_percent_of_the_mean_size": 2.2, "mean_absolute_difference_in_changes_between_members_as_percent_of_their_mean_size": 12.4}}}]}